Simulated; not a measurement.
{"formula": "YCuGa2", "space_group": "R-3m", "property": "electric field gradients and quadrupole couplings", "method": {"name": "r²SCAN", "program": "dft", "known_error": "In our tests on 74 crystals, 83 quadrupole couplings of various elements lay typically 10% from the measured ones, and within 25% four times in five, though small ones can be far off."}, "notes": ["The gradients are for atoms at rest. Vzz is the tensor's principal value of largest size. A coupling is the size of eQVzz/h, for the isotope's tabulated quadrupole moment Q (Stone, IAEA, INDC(NDS)-0833, 2021)."], "caution": "Some of these results are doubtful; see the notes after them.", "values": {"sites": {"Y": {"Vzz_1e21_V_per_m2": 0.14, "asymmetry": 0.0}, "Cu": {"Vzz_1e21_V_per_m2": 1.12, "asymmetry": 0.0, "Vzz_axis": "along c", "isotope": "63Cu", "quadrupole_coupling_size_MHz": 5.96, "highest_NQR_line_MHz": 2.98}, "Ga": {"Vzz_1e21_V_per_m2": -0.28, "asymmetry": 0.0, "isotope": "69Ga", "quadrupole_coupling_size_MHz": 1.18, "highest_NQR_line_MHz": 0.589}}}, "structure": {"cell": {"a": 4.099, "c": 15.376}, "sites": [["Y", "3a", 0, 0, 0], ["Cu", "3b", 0, 0, 0.5], ["Ga", "6c", 0, 0, 0.2129]], "relaxed_in": "r²SCAN", "starting_structure": "a calculated one from the Alexandria database"}, "ground_state": {"method": "r²SCAN", "program": "dft", "energy_above_hull_meV_per_atom": 51, "magnetic_order": "none"}, "notes_on_the_results": {"notes": ["By Löwdin's projections, Cu's d orbitals hold 9.68 electrons, and dxy + dx²−y² − (dxz + dyz)/2 − dz² is −0.06, with z along the axis of Vzz. These counts move charge from anions to cations, so they compare only between sites with like neighbours, and to about 0.03 electron. A positive imbalance makes Vzz more positive, but uneven p orbitals, which aren't counted, often outweigh it.", "At Y and Ga, a coarser mesh of k-points may change the gradient by up to a quarter, or by 0.04 × 10²¹ V/m² where it is small.", "The remaining notes are on the crystal's structure and ground state.", "The crystal lies 51 meV per atom above another structure of this formula, one built by analogy with a form of CeCuGa₂, in space group Cmcm."]}, "run_times": {"this_property": ["r²SCAN single point with electric field gradients (4 atoms, 15,680 k-points): 38 s on 16 vCPUs (Intel Xeon).", "r²SCAN single point with electric field gradients (4 atoms, 5,600 k-points): 41 s on 4 vCPUs (Intel Xeon).", "r²SCAN single point (4 atoms, 3,584 k-points): 37 s on 4 vCPUs (Intel Xeon).", "Together these used 15 vCPU-minutes."]}}